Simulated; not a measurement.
{"formula": "LaF3", "space_group": "P6_3cm", "property": "surface energy and band edges", "of": {"face": "(1 0 -1 1)", "terminations": ["La, with 2 F at 0.23 Å beneath it as cut", "LaF, with 2 F at 0.18 Å beneath it as cut"]}, "method": {"name": "r²SCAN on a slab", "program": "dft"}, "notes": ["The cut breaks 21.7 La–F (2.40 to 2.83 Å) bonds per nm², for the two new faces together.", "The slab's two sides differ, so its energy and stress are their means, and any pair of numbers is in the order of the terminations.", "The slab is bare and stoichiometric. A learned potential (PET-OMat) chose its cut.", "The remaining notes are on the crystal's structure and ground state.", "The gap of a halide in r²SCAN is typically 25 to 35% too narrow, by our tests."], "caution": "Some of these results are doubtful; see the notes after them.", "values": {"mean_surface_energy_J_per_m2": null, "ionisation_energy_eV": null, "electron_affinity_eV": null}, "structure": {"cell": {"a": 7.179, "c": 7.348}, "sites": [["La", "6c", 0.3267, 0, 0], ["F", "2a", 0, 0, 0.0716], ["F", "4b", "1/3", "2/3", 0.4537], ["F", "6c", 0.2802, 0, 0.3312], ["F", "6c", 0.3755, 0, 0.6686]], "relaxed_in": "r²SCAN", "starting_structure": "a calculated one from the Materials Project", "slab": {"atoms": 120, "thickness_A": 23.7, "surface_cell": {"a": 7.18, "b": 10.27, "gamma": 69.5}}}, "ground_state": {"method": "r²SCAN", "program": "dft", "energy_above_hull_meV_per_atom": 0, "magnetic_order": "none"}, "notes_on_the_results": {"notes": ["As cut, the slab has an electric field inside, from a polar cut or from charge that passes between its sides, and it wasn't relaxed. Another termination of this face needn't have one. Such a field tilts a slab's levels, and makes its energy depend on its thickness. So its figures are unreliable, and none is given as a value."], "on_the_method": {"known_error": "None applies, since it gives no value."}}, "run_times": {"this_property": ["The learned potential PET-OMat, first guess at the structure, which DFT may not use (24 atoms): 7 s on 4 vCPUs (AMD EPYC).", "The learned potential PET-OMat, screening and relaxations of candidate slabs, 5 runs: from 76 s (at most 128 atoms, 1 face) to 8.7 min (at most 128 atoms, 11 faces) on 16 vCPUs (AMD EPYC), summing to 17 min.", "r²SCAN single point, 5 runs (cell with vacuum): from 21 s (72 atoms, 9 k-points) to 86 s (120 atoms, 6 k-points) on 16 vCPUs (Intel Xeon), summing to 3.9 min.", "r²SCAN single point, 7 runs: from 30 s (24 atoms, 36 k-points) to 77 s (48 atoms, 9 k-points, cell with vacuum) on 4 vCPUs (Intel Xeon), summing to 5.8 min.", "r²SCAN relaxation in a fixed cell, 4 runs (cell with vacuum): from 30 s (48 atoms, 9 k-points, 7 steps) to 85 s (120 atoms, 6 k-points, 5 steps) on 16 vCPUs (Intel Xeon), summing to 3.4 min.", "r²SCAN single point with band energies, 2 runs (cell with vacuum): 2.1 min (72 atoms, 9 k-points, bands at 16 k-points) and 5.5 min (120 atoms, 6 k-points, bands at 14 k-points) on 16 vCPUs (Intel Xeon).", "r²SCAN single point with band energies (24 atoms, 3×3×3 k-mesh, bands at 1 k-point): 11 s on 4 vCPUs (Intel Xeon).", "HSE06 single point, 3 runs: from 19 s (24 atoms, 3×3×3 k-mesh) to 96 s (72 atoms, 2 k-points, cell with vacuum) on 16 vCPUs (Intel Xeon), summing to 3.3 min.", "Together these used 9.8 vCPU-hours.", "These runs were for 4 cuts of its faces together."]}}